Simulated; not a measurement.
{"formula": "Ba3SrSi8O8N8", "space_group": "P1", "property": "electric field gradients and quadrupole couplings", "method": {"name": "r²SCAN", "program": "dft", "known_error": "In our tests on 74 crystals, 83 quadrupole couplings of various elements lay typically 10% from the measured ones, and within 25% four times in five, though small ones can be far off."}, "notes": ["The gradients are for atoms at rest. Vzz is the tensor's principal value of largest size. A coupling is the size of eQVzz/h, for the isotope's tabulated quadrupole moment Q (Stone, IAEA, INDC(NDS)-0833, 2021). A site's number counts its element's sites in the structure's order.", "The remaining notes are on the crystal's structure and ground state.", "The gap in r²SCAN is typically 20 to 30% too narrow, by our tests."], "values": {"sites": {"Ba1": {"Vzz_1e21_V_per_m2": 13.6, "asymmetry": 0.54, "isotope": "137Ba", "quadrupole_coupling_size_MHz": 77.6, "highest_NQR_line_MHz": 40.7}, "Ba2": {"Vzz_1e21_V_per_m2": 11.2, "asymmetry": 0.22, "isotope": "137Ba", "quadrupole_coupling_size_MHz": 63.6, "highest_NQR_line_MHz": 32.1}, "Ba3": {"Vzz_1e21_V_per_m2": 13.1, "asymmetry": 0.12, "isotope": "137Ba", "quadrupole_coupling_size_MHz": 74.5, "highest_NQR_line_MHz": 37.3}, "Sr": {"Vzz_1e21_V_per_m2": 8.58, "asymmetry": 0.46, "isotope": "87Sr", "quadrupole_coupling_size_MHz": 63.3, "highest_NQR_line_MHz": 10.4}, "Si1": {"Vzz_1e21_V_per_m2": -2.34, "asymmetry": 0.52}, "Si2": {"Vzz_1e21_V_per_m2": -2.4, "asymmetry": 0.33}, "Si3": {"Vzz_1e21_V_per_m2": -1.66, "asymmetry": 0.16}, "Si4": {"Vzz_1e21_V_per_m2": -1.5, "asymmetry": 0.62}, "Si5": {"Vzz_1e21_V_per_m2": -2.26, "asymmetry": 0.44}, "Si6": {"Vzz_1e21_V_per_m2": -2.43, "asymmetry": 0.2}, "Si7": {"Vzz_1e21_V_per_m2": -1.76, "asymmetry": 0.6}, "Si8": {"Vzz_1e21_V_per_m2": -1.72, "asymmetry": 0.43}, "O1": {"Vzz_1e21_V_per_m2": 3.5, "asymmetry": 0.16, "isotope": "17O", "quadrupole_coupling_size_MHz": 2.17, "highest_NQR_line_MHz": 0.647}, "O2": {"Vzz_1e21_V_per_m2": 2.92, "asymmetry": 0.79, "isotope": "17O", "quadrupole_coupling_size_MHz": 1.81, "highest_NQR_line_MHz": 0.495}, "O3": {"Vzz_1e21_V_per_m2": 3.14, "asymmetry": 0.19, "isotope": "17O", "quadrupole_coupling_size_MHz": 1.94, "highest_NQR_line_MHz": 0.578}, "O4": {"Vzz_1e21_V_per_m2": 3.81, "asymmetry": 0.4, "isotope": "17O", "quadrupole_coupling_size_MHz": 2.36, "highest_NQR_line_MHz": 0.687}, "O5": {"Vzz_1e21_V_per_m2": 3.57, "asymmetry": 0.27, "isotope": "17O", "quadrupole_coupling_size_MHz": 2.21, "highest_NQR_line_MHz": 0.654}, "O6": {"Vzz_1e21_V_per_m2": 3.27, "asymmetry": 0.23, "isotope": "17O", "quadrupole_coupling_size_MHz": 2.03, "highest_NQR_line_MHz": 0.601}, "O7": {"Vzz_1e21_V_per_m2": 3.87, "asymmetry": 0.21, "isotope": "17O", "quadrupole_coupling_size_MHz": 2.4, "highest_NQR_line_MHz": 0.712}, "O8": {"Vzz_1e21_V_per_m2": 3.69, "asymmetry": 0.07, "isotope": "17O", "quadrupole_coupling_size_MHz": 2.28, "highest_NQR_line_MHz": 0.685}, "N1": {"Vzz_1e21_V_per_m2": -3.49, "asymmetry": 0.19, "Vzz_axis": "at 86° to its shortest bond (to Si)", "isotope": "14N", "quadrupole_coupling_size_MHz": 1.73, "highest_NQR_line_MHz": 1.38}, "N2": {"Vzz_1e21_V_per_m2": -3.94, "asymmetry": 0.09, "Vzz_axis": "at 83° to its shortest bond (to Si)", "isotope": "14N", "quadrupole_coupling_size_MHz": 1.95, "highest_NQR_line_MHz": 1.5}, "N3": {"Vzz_1e21_V_per_m2": -3.43, "asymmetry": 0.19, "Vzz_axis": "at 86° to its shortest bond (to Si)", "isotope": "14N", "quadrupole_coupling_size_MHz": 1.7, "highest_NQR_line_MHz": 1.35}, "N4": {"Vzz_1e21_V_per_m2": -3.88, "asymmetry": 0.05, "Vzz_axis": "at 80° to its shortest bond (to Si)", "isotope": "14N", "quadrupole_coupling_size_MHz": 1.92, "highest_NQR_line_MHz": 1.46}, "N5": {"Vzz_1e21_V_per_m2": -3.44, "asymmetry": 0.25, "Vzz_axis": "at 85° to its shortest bond (to Si)", "isotope": "14N", "quadrupole_coupling_size_MHz": 1.7, "highest_NQR_line_MHz": 1.38}, "N6": {"Vzz_1e21_V_per_m2": -3.57, "asymmetry": 0.18, "Vzz_axis": "at 86° to its shortest bond (to Si)", "isotope": "14N", "quadrupole_coupling_size_MHz": 1.77, "highest_NQR_line_MHz": 1.4}, "N7": {"Vzz_1e21_V_per_m2": -3.74, "asymmetry": 0.13, "Vzz_axis": "at 86° to its shortest bond (to Si)", "isotope": "14N", "quadrupole_coupling_size_MHz": 1.85, "highest_NQR_line_MHz": 1.45}, "N8": {"Vzz_1e21_V_per_m2": -3.91, "asymmetry": 0.06, "Vzz_axis": "at 82° to its shortest bond (to Si)", "isotope": "14N", "quadrupole_coupling_size_MHz": 1.93, "highest_NQR_line_MHz": 1.48}}}, "structure": {"cell": {"a": 4.805, "b": 5.502, "c": 14.326, "alpha": 88.92, "beta": 89.24, "gamma": 90.03}, "sites": [["Ba", "1a", 0, 0, 0], ["Ba", "1a", 0.0043, 0.5052, 0.4449], ["Ba", "1a", 0.5022, 0.9864, 0.4973], ["Sr", "1a", 0.4815, 0.4734, 0.9388], ["Si", "1a", 0.4417, 0.9837, 0.7758], ["Si", "1a", 0.4461, 0.4908, 0.672], ["Si", "1a", 0.4679, 0.2013, 0.1717], ["Si", "1a", 0.4668, 0.6947, 0.2652], ["Si", "1a", 0.9642, 0.9992, 0.2714], ["Si", "1a", 0.9709, 0.5023, 0.1678], ["Si", "1a", 0.9436, 0.2961, 0.7708], ["Si", "1a", 0.9473, 0.7995, 0.6767], ["O", "1a", 0.0059, 0.0434, 0.3813], ["O", "1a", -0.0123, 0.3685, 0.878], ["O", "1a", 0, 0.8746, 0.5687], ["O", "1a", 0.0348, 0.5503, 0.0585], ["O", "1a", 0.508, 0.1465, 0.0623], ["O", "1a", 0.508, 0.6224, 0.3739], ["O", "1a", 0.4889, 0.913, 0.8842], ["O", "1a", 0.5048, 0.4409, 0.563], ["N", "1a", 0.1136, 0.7202, 0.2409], ["N", "1a", 0.0909, 0.0127, 0.7499], ["N", "1a", 0.1162, 0.2221, 0.1998], ["N", "1a", 0.0933, 0.5143, 0.6971], ["N", "1a", 0.5877, 0.2713, 0.7485], ["N", "1a", 0.5914, 0.7731, 0.7002], ["N", "1a", 0.6164, 0.9776, 0.242], ["N", "1a", 0.619, 0.4806, 0.1941]], "relaxed_in": "r²SCAN", "starting_structure": "a calculated one from the Materials Project"}, "ground_state": {"method": "r²SCAN", "program": "dft", "energy_above_hull_meV_per_atom": 3, "magnetic_order": "none"}, "notes_on_the_results": {"notes": ["By Löwdin's projections, N2's p orbital along the axis of Vzz holds 1.69 electrons, and the two across it 1.47 each on average; N4's p orbital along the axis of Vzz holds 1.69 electrons, and the two across it 1.47 each on average; N8's p orbital along the axis of Vzz holds 1.69 electrons, and the two across it 1.47 each on average. These counts move charge from anions to cations, so they compare only between sites with like neighbours, and to about 0.03 electron. In our tests such counts followed large changes of a gradient, but not always those of about 10%."]}, "run_times": {"this_property": ["r²SCAN single point with electric field gradients (28 atoms, 100 k-points): 21 s on 16 vCPUs (AMD EPYC).", "r²SCAN single point (28 atoms, 100 k-points): 29 s on 16 vCPUs (AMD EPYC).", "Together these used 13 vCPU-minutes."]}}